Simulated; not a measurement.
{"formula": "Ca2CuFeO3S", "space_group": "P4/nmm", "property": "magnetic ground state among collinear orders", "method": {"name": "r²SCAN", "program": "dft", "known_error": "On insulators without a U in our tests, it told rightly whether a magnet has a net moment or is an antiferromagnet in 124 of 135, missed measured ordered moments by 0.4 μB on average, and gave an order to 9 of 22 that really have none."}, "notes": ["The moments are spins alone, and a site's is that within a sphere whose radius is about 0.4 of its atom's shortest bond.", "A label such as O1 counts that element's sites, in the structure's order."], "caution": "Some of these results are doubtful; see the notes after them.", "values": {"magnetic_order": "antiferromagnetic", "kind_of_order_is_decided_in_this_method": true, "net_moment_μB_per_formula_unit": 0.0, "site_moments_μB": {"Fe": [3.59, -3.59], "O1": [0.19, -0.19]}, "list_of_orders": [{"order": "the ground state's order (spins opposed in all of the Fe–Fe pairs at 3.82 Å, half at 6.27 Å and half at 9.58 Å)", "energy_meV_per_magnetic_atom": -276}, {"order": "spins opposed in half of the Fe–Fe pairs at 3.82 Å, half at 6.27 Å and half at 9.58 Å", "energy_meV_per_magnetic_atom": -137}, {"order": "spins opposed in none of the Fe–Fe pairs at 3.82 Å, all at 6.27 Å and all at 9.58 Å", "energy_meV_per_magnetic_atom": -2.9}, {"order": "spins opposed in none of the Fe–Fe pairs at 3.82 Å, all at 6.27 Å and none at 9.58 Å", "energy_meV_per_magnetic_atom": -2.4}, {"order": "parallel spins", "energy_meV_per_magnetic_atom": 0}]}, "structure": {"origin_choice": 2, "cell": {"a": 3.801, "c": 14.951}, "sites": [["Ca", "2c", 0.25, 0.25, 0.1894], ["Ca", "2c", 0.25, 0.25, 0.4137], ["Cu", "2a", 0.75, 0.25, 0], ["Fe", "2c", 0.25, 0.25, 0.6894], ["O", "2c", 0.25, 0.25, 0.5629], ["O", "4f", 0.75, 0.25, 0.2877], ["S", "2c", 0.25, 0.25, 0.9027]], "relaxed_in": "r²SCAN", "starting_structure": "a calculated one from the Materials Project"}, "measured": ["The measured magnetic order is antiferromagnetic (quoted by Luan et al., Advanced Science, 2025).", "A real order can be non-collinear, or repeat over a longer distance than any of the few arrangements that are calculated."], "ground_state": {"method": "r²SCAN", "program": "dft", "energy_above_hull_meV_per_atom": 15}, "notes_on_the_results": {"notes": ["By their coarse meshes of k-points, the list's energies can be several meV off.", "Spins are opposed in all of the Fe–Fe pairs at 3.80 Å and in none at 5.37 Å. The spins form alternating (110) layers, 2.7 Å apart. The pairs that O bridges at over 140° are Fe–O–Fe at 3.80 Å (160°), all opposed.", "This is the lowest state found from seven collinear starts. The list's distances and energies, per Fe, are from rougher runs with fewer k-points, on the structure relaxed from parallel spins. With the two compared states relaxed and with the full k-points, this state lies 283 meV per Fe below parallel spins. The list leaves out further states, from −0.7 up. In the list, the states at −2.9, −2.4 and 0 are metals.", "Without a U, the gap in r²SCAN of a compound with moments on an open d shell can be several times too narrow."]}}